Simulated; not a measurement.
{"formula": "AuAl5S8", "space_group": "F-43m", "property": "lattice thermal conductivity", "of": {"temperature_K": 600}, "method": {"name": "the phonons' Boltzmann equation with three-phonon, four-phonon and isotope scattering, and wave-like tunnelling between branches, on forces from r²SCAN", "program": "The DFT code, phono3py 4.13 and FourPhonon 1.3, with our own scripts for the force constants", "known_error": "In our test of r²SCAN near 300 K on 7 crystals with such strongly damped phonons, it was typically a factor of 1.4 from the measured value, and mostly too low."}, "notes": ["The crystal is taken as perfectly ordered, and any mixing of its elements on one kind of site, as in a solid solution, would usually lower the conductivity, and greatly if their masses differ widely.", "The conductivity is a mean over directions, for the perfect lattice as it is at 0 K, whether or not that survives to this temperature.", "The force constants were fitted to the forces in 56 randomly displaced supercells, with Born charges found by perturbation theory with r²SCAN.", "The strongest bonds set the cubic forces' share, which says little of a loosely held atom.", "The carriers' medians are weighted by the heat that each mode carries, and that of the free path needn't be the product of the other two. These medians follow whichever modes still carry the heat, so more scattering can raise them.", "Branches are counted from the lowest at each wavevector.", "The phonons' mesh has 729 wavevectors, and a listed mode's share of the heat is that of all its equivalent wavevectors together. The modes nearest Γ also stand for the longer waves that the mesh misses, so their shares, and those of the lowest frequencies, depend on the mesh. The four-phonon rates are sampled at random, so the lifetime and share of a mode that is scattered mostly that way can be far off.", "Tunnelling between branches is in the conductivity, and is left out of the shares of the heat and of the medians.", "An element's sites are numbered in the order in which the structure lists them.", "Wavevectors q are in the reciprocal axes of the conventional cell.", "The values leave out spin–orbit coupling.", "The remaining notes are on the crystal's structure and ground state.", "The gap in r²SCAN is typically 20 to 30% too narrow, by our tests."], "caution": "Some of these results are doubtful; see the notes after them.", "values": {"conductivity_W_per_m_K": 1.3, "isotopically_pure_conductivity_W_per_m_K": 1.3, "conductivity_in_100_nm_grains_W_per_m_K": 1.2, "frequency_below_which_heat_is_carried_in_100_nm_grains_cm-1": {"50%": 133, "90%": 245}, "percent_of_heat_by_the_lowest_three_branches_in_100_nm_grains": 19, "lattice_thermal_diffusivity_mm2_per_s": 0.6, "isochoric_heat_capacity_MJ_per_m3_K": 2.17, "heat_carriers": {"median_free_path_nm": 3.0, "median_speed_km_per_s": 2.6, "median_lifetime_ps": 0.98, "percent_of_heat_capacity_that_carries_half_the_heat": 2.4}, "frequency_below_which_heat_is_carried_cm-1": {"50%": 129, "90%": 241}, "percent_of_heat_by_frequency_cm-1": {"0 to 50": 21, "50 to 100": 8, "100 to 150": 31, "150 to 200": 20, "200 to 250": 12, "250 to 300": 3, "300 to 350": 2, "over 350": 3}, "percent_of_heat_by_branch": {"1": 6, "2": 7, "3": 9, "4": 7, "5": 13, "6": 7, "7 to 42": 51}, "modes_that_carry_the_most_heat": [{"branch": 3, "at": "q = (1/9, 1/9, 1/9)", "equivalent_wavevectors": 8, "frequency_cm-1": 38, "speed_km_per_s": 4.3, "lifetime_ps": 6.7, "percent_of_heat": 5.0}, {"branch": 5, "at": "q = (5/9, 1/3, 1/9)", "equivalent_wavevectors": 48, "frequency_cm-1": 107, "speed_km_per_s": 3.5, "lifetime_ps": 1.7, "percent_of_heat": 3.1}, {"branch": 3, "at": "q = (2/9, 0, 0)", "equivalent_wavevectors": 6, "frequency_cm-1": 39, "speed_km_per_s": 4.0, "lifetime_ps": 6.1, "percent_of_heat": 2.7}, {"branch": 2, "at": "q = (2/9, 0, 0)", "equivalent_wavevectors": 6, "frequency_cm-1": 25, "speed_km_per_s": 2.8, "lifetime_ps": 12, "percent_of_heat": 2.5}, {"branch": 1, "at": "q = (2/9, 0, 0)", "equivalent_wavevectors": 6, "frequency_cm-1": 25, "speed_km_per_s": 2.8, "lifetime_ps": 12, "percent_of_heat": 2.5}, {"branch": 9, "at": "q = (4/9, 2/9, 2/9)", "equivalent_wavevectors": 24, "frequency_cm-1": 141, "speed_km_per_s": 5.6, "lifetime_ps": 1.1, "percent_of_heat": 2.5}, {"branch": 11, "at": "q = (5/9, 1/3, 1/3)", "equivalent_wavevectors": 24, "frequency_cm-1": 180, "speed_km_per_s": 5.0, "lifetime_ps": 1.2, "percent_of_heat": 2.1}, {"branch": 9, "at": "q = (5/9, 1/3, 1/9)", "equivalent_wavevectors": 48, "frequency_cm-1": 156, "speed_km_per_s": 4.2, "lifetime_ps": 0.77, "percent_of_heat": 2.0}], "heat_capacity_weighted_anharmonic_linewidth_percent_of_frequency": 6.0, "cubic_forces_at_classical_thermal_displacements_percent_of_harmonic": 23, "four_phonon_percent_of_heat_carrying_phonons_scattering": 17, "tunnelling_percent_of_conductivity": 38}, "structure": {"cell": {"a": 10.101}, "sites": [["Au", "4a", 0, 0, 0], ["Al", "4c", 0.25, 0.25, 0.25], ["Al", "16e", 0.6311, 0.6311, 0.6311], ["S", "16e", 0.3832, 0.3832, 0.3832], ["S", "16e", 0.8633, 0.8633, 0.8633]], "relaxed_in": "r²SCAN", "starting_structure": "a guess, made by putting other elements into another crystal's structure, and relaxing or resizing it with learned potentials"}, "ground_state": {"method": "r²SCAN", "program": "dft", "energy_above_hull_meV_per_atom": 51, "magnetic_order": "none"}, "notes_on_the_results": {"notes": ["The conductivity would be 17% higher without four-phonon scattering, and unchanged in the relaxation-time approximation.", "Our own correction for the longest sound waves, which phono3py's mesh samples poorly, gives 4% of the conductivity.", "The grains' walls are taken to scatter every phonon. The conductivity in grains includes 0.49 W/(m K) of tunnelling, which was calculated again with the walls' scattering added to the modes' widths.", "Tunnelling isn't calculated again for the mean values without four-phonon scattering and with one isotope of each element, but is held at 0.49 W/(m K).", "By the fitted force constants, the lowest optical mode at Γ is 67 cm⁻¹, with 62% of its kinetic energy on Au, 26% on S (16% on S1 and 10% on S2) and 12% on Al (10% on Al2); and the lowest mode of the waves that double the cell, at L, is 39 cm⁻¹, moving the atoms mostly across the wavevector, with 82% of its kinetic energy on Au and 11% on S. Under 40 cm⁻¹ the fit can be off by tens of cm⁻¹, and can hide a weak instability. A mode can be low because its atoms are heavy, so these shares needn't show which atom is held most loosely.", "At 600 K its phonons are strongly damped. Heat then also shifts their frequencies, which is left out, and can change the value by a third or more.", "A separate calculation of its harmonic spectrum, by frozen waves, found no imaginary mode at its own wavevectors."]}, "run_times": {"this_property": ["Drawing of randomly displaced supercells: 1 s on 4 vCPUs (AMD EPYC).", "r²SCAN single point, 60 runs: from 7 s (42 atoms, 9 k-points) to 19 s (42 atoms, 32 k-points) on 16 vCPUs (AMD EPYC), summing to 12 min.", "r²SCAN DFPT permittivity and Born charges with their ground state (14 atoms, 4×4×4 k-mesh, further k-points of its own for the field's response): 12 s on 16 vCPUs (AMD EPYC).", "phono3py and FourPhonon, phonon Boltzmann transport with three-phonon scattering and randomly sampled four-phonon processes, after a fit of force constants to given forces (14 atoms, 729 three-phonon q-points): 2.0 min on 16 vCPUs (AMD EPYC).", "Together these used 3.7 vCPU-hours."]}}